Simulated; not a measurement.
{"formula": "Ca4InSi", "space_group": "C2/c", "property": "optical response and colour of a metal", "method": {"name": "r²SCAN", "program": "dft", "known_error": "In our tests on 21 metals, its reflectance near 633 nm missed the measured one by 4 percentage points in the median, but by 19 to 28 in copper, TiN and AuAl₂, and in an earlier test by 38 in VN."}, "notes": ["The spectrum is that of independent particles, without local fields or spin–orbit coupling. The free electrons' damping isn't calculated, but taken as 0.1 eV. The transitions between bands are smeared by 0.1 eV, and their lifetimes, which would smooth peaks and dips, are left out.", "A reflectance is a flat surface's at normal incidence, and the colour is that of its mirror reflection in daylight. They and ε are means over polarisations. The film is free-standing and has that mean ε, and the sunlight is AM1.5G. The sphere is far smaller than the wavelength, and a value for a range is a mean over photon energy.", "The lowest plasmon is taken as the first energy at which ε₁ rises through zero with an ε₂ under 2, or under 5 if that zero is sharp. The strongest peak of energy loss can lie far higher. Over 8 eV ε₁ often grazes zero, so the plasmon can be many eV wide, and another zero could have counted. Its energy hasn't been tested against measurement."], "caution": "Some of these results are doubtful; see the notes after them.", "structure": {"cell": {"a": 9.171, "b": 13.947, "c": 6.175, "beta": 109.82}, "sites": [["Ca", "8f", 0.1147, 0.1708, 0.0573], ["Ca", "8f", 0.2084, 0.4285, 0.3569], ["In", "4e", 0, 0.6339, 0.25], ["Si", "4e", 0, 0.0021, 0.25]], "relaxed_in": "r²SCAN", "starting_structure": "a calculated one from the Alexandria database"}, "values": {"unscreened_plasma_energy_of_free_electrons_eV": 2.29, "least_unscreened_plasma_energy_over_polarisations_eV": 0.52, "polarisation_of_plasmon_and_onset": "in the direction in which the crystal conducts best", "lowest_plasmon_eV": 10.93, "interband_onset_eV": null, "reflectance_percent": {"450 nm": 44, "550 nm": 53, "633 nm": 60, "650 nm": 61}, "permittivity_at_633_nm": {"ε1": -6.6, "ε2": 13}, "interband_ε2": {"0.5 eV": 21, "0.75 eV": 39, "1 eV": 31, "1.25 eV": 26, "1.5 eV": 23, "2 eV": 12, "3 eV": 6.1, "5 eV": 4.4}, "plasmonic_quality_−ε1/ε2_at_633_nm": 0.52, "colour_CIELAB": {"L*": 78, "a*": 2, "b*": 10, "C*": 10}, "sunlight_absorbed_by_an_opaque_piece_percent": 44, "daylight_through_a_10_nm_film_percent": 41, "width_of_hyperbolic_range_eV": 0.09, "absorption_of_a_small_sphere_in_water_um2_per_um3": {"400 to 700 nm": 31, "700 to 1350 nm": 5.3}, "mean_interband_ε2_from_800_to_2500_nm": 30}, "ground_state": {"method": "r²SCAN", "program": "dft", "energy_above_hull_meV_per_atom": 56, "magnetic_order": "none"}, "notes_on_the_results": {"notes": ["The free electrons' plasma energy is 2.29 eV (3.9 along c, 0.8 along b and 0.5 perpendicular to the bc plane). The plasmon is given for light polarised in the direction in which the crystal conducts best. That polarisation's ε₁ first rises through zero at 0.47 eV, but with an ε₂ of 40 that is too damped to count as a plasmon. The lowest zero that is sharp, or has little loss, is the plasmon at 10.93 eV.", "Up to 8 eV, the mean ε₂ of the transitions between bands has a local peak of 39 at 0.8 eV. For light polarised in the direction in which the crystal conducts best, the ε₂ of the transitions between bands is already over 1 at 0.3 eV, the lowest energy that is looked at, so no onset is given. A clear window, in which it stays under 1 just above the plasmon, is looked for only where the plasmon lies under 5 eV.", "At 633 nm, by axis, ε is −9.2 + 9.6i along c, −7.0 + 16i along b and −3.6 + 12i perpendicular to the bc plane. Depending on the polarisation, the reflectance runs from 53 to 66%, a contrast of 13 points.", "The absorption of a small sphere of it in water has no strong, clear peak between 0.5 and 5 eV, but rises to 86 μm² per μm³ by 5 eV. The sphere's plasmon needs ε₁ near −3.5 and a small ε₂.", "From 0.3 eV, the lowest energy that is looked at, to 0.39 eV the crystal is hyperbolic: ε₁ is negative for one polarisation and positive for another, and in both larger in size than ε₂. The loss matters least at 0.30 eV, where ε is −102 + 57i at 3° from c and 28 + 2.4i nearly perpendicular to the bc plane. Its upper end is set by the negative ε₁, and just beyond it ε is −31 + 33i at 9° from c.", "Its free electrons move almost only along one direction. Such a metal often opens a gap by a Peierls distortion, which needs a larger cell or less symmetry than the relaxation allows."]}, "run_times": {"this_property": ["r²SCAN single point with independent-particle optics (12 atoms, 175 k-points, 197 bands, k·p interpolation between the k-points): 82 s on 16 vCPUs (AMD EPYC)."]}}